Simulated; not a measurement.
{"series": "Core levels after a step on amorphous InGaZnO₄ with 6.9 OH per nm²: first SiHL₃ binds at O–H and loses L as HL; and in this step the grafted group loses L as HL to another O–H", "what_changes": "the ligand L", "about": "These values are gathered from the members' own records, and the series may have further members that aren't given here. A pair of members is compared in the methods that have both. The methods disagree on it if two put it in opposite orders, each by more than any stated margin, and it's otherwise too close to tell if one is within that margin. Signs are counted likewise. A percentage is null where the mean size is within the margin. Agreement between methods doesn't show that they're right.", "quantities": [{"quantity": "Si 2p3/2 binding energy from the clean face's vacuum level, in eV", "methods_and_checks": ["Plane-wave PAW DFT in VASP 6.6.1, as the difference of total energies with and without a core hole, corrected on a surface for the hole's periodic images. Each functional takes the same structure, which r²SCAN+rVV10 in our DFT code relaxed, mostly from a learned potential's proposal. Each element's binding energies are tied to one measured line, so the functionals' agreement on their size shows little, and it's their changes between members that test them. The runs have a frozen core, and on our test molecules r²SCAN's 2p shifts of Al, Si, P and S were on average 6 to 7% larger than all-electron PySCF's, by up to 0.6 eV, and some metals' were off by as large a share or more. A small shift whose initial- and final-state parts nearly cancel can be off by a larger one. A member with unlike atoms of an element gives the sort that its note names. Unless the quantity names an element, that atom can be of another element from one member to the next, as the one that binds comes first. Outside metals each face has its own zero, its vacuum level, so a change of binding energy between faces includes that of their potentials, and spectra wouldn't show it as it stands. Members can differ in their site and coverage, and their own records have the known errors."], "members": [{"member": "Cl", "note": "2p3/2 of Si in ClHSi, bonded to H and Cl, and to 2 O of the surface; its sort is unchecked against measurements", "r²SCAN": 106.86, "HSE06": 106.96, "PBEsol": 106.66}, {"member": "NMe₂", "note": "2p3/2 of Si in C2H7NSi, bonded to H and N, and to 2 O of the surface; its sort is unchecked against measurements", "r²SCAN": 105.96, "HSE06": 106.01, "PBEsol": 105.81}], "agreement": {"margin": 0.1, "all methods": {"on_each_member's_sign": {"agree": 2, "disagree": 0}, "on_each_pair's_order": {"agree": 1, "disagree": 0}}, "HSE06 against r²SCAN": {"on_each_member's_sign": {"agree": 2, "disagree": 0}, "on_each_pair's_order": {"agree": 1, "disagree": 0}, "mean_difference": 0.075, "mean_absolute_difference_as_percent_of_the_mean_size": 0.1, "mean_absolute_difference_in_changes_between_members_as_percent_of_their_mean_size": 5.6}, "PBEsol against r²SCAN": {"on_each_member's_sign": {"agree": 2, "disagree": 0}, "on_each_pair's_order": {"agree": 1, "disagree": 0}, "mean_difference": -0.175, "mean_absolute_difference_as_percent_of_the_mean_size": 0.2, "mean_absolute_difference_in_changes_between_members_as_percent_of_their_mean_size": 5.6}}}, {"quantity": "shift from the substrate's own line, of a surface atom that the species has changed, in eV", "methods_and_checks": ["Plane-wave PAW DFT in VASP 6.6.1, as the difference of total energies with and without a core hole, corrected on a surface for the hole's periodic images. Each functional takes the same structure, which r²SCAN+rVV10 in our DFT code relaxed, mostly from a learned potential's proposal. Each element's binding energies are tied to one measured line, so the functionals' agreement on their size shows little, and it's their changes between members that test them. The runs have a frozen core, and on our test molecules r²SCAN's 2p shifts of Al, Si, P and S were on average 6 to 7% larger than all-electron PySCF's, by up to 0.6 eV, and some metals' were off by as large a share or more. A small shift whose initial- and final-state parts nearly cancel can be off by a larger one. A member with unlike atoms of an element gives the sort that its note names. Unless the quantity names an element, that atom can be of another element from one member to the next, as the one that binds comes first. Outside metals each face has its own zero, its vacuum level, so a change of binding energy between faces includes that of their potentials, and spectra wouldn't show it as it stands. Members can differ in their site and coverage, and their own records have the known errors."], "members": [{"member": "Cl", "note": "1s of surface O bonded to Ga, and to Si of the species; its sort is unchecked against measurements", "r²SCAN": 1.44, "HSE06": 1.47, "PBEsol": 1.35}, {"member": "NMe₂", "note": "1s of surface O bonded to Ga, and to Si of the species; its sort is unchecked against measurements", "r²SCAN": 1.03, "HSE06": 1.03, "PBEsol": 0.95}], "agreement": {"margin": 0.1, "all methods": {"on_each_member's_sign": {"agree": 2, "disagree": 0}, "on_each_pair's_order": {"agree": 1, "disagree": 0}}, "HSE06 against r²SCAN": {"on_each_member's_sign": {"agree": 2, "disagree": 0}, "on_each_pair's_order": {"agree": 1, "disagree": 0}, "mean_difference": 0.015, "mean_absolute_difference_as_percent_of_the_mean_size": 1.2, "mean_absolute_difference_in_changes_between_members_as_percent_of_their_mean_size": 7.3}, "PBEsol against r²SCAN": {"on_each_member's_sign": {"agree": 2, "disagree": 0}, "on_each_pair's_order": {"agree": 1, "disagree": 0}, "mean_difference": -0.085, "mean_absolute_difference_as_percent_of_the_mean_size": 6.9, "mean_absolute_difference_in_changes_between_members_as_percent_of_their_mean_size": 2.4}}}]}